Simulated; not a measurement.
{"property": "XPS core-level shifts at a defect", "host": "wurtzite GaN", "formula": "GaN", "space_group": "P6_3mc", "defect": "Be on a site of Ga next to Si on a site of Ga", "symbol": "Be_Ga–Si_Ga(0)", "charge": 0, "series": ["Core-level shifts of Si in wurtzite GaN", "Core-level shifts of Be in wurtzite GaN", "Core-level shifts of the host's atoms around a guest on a site of Ga next to Si on a site of Ga in wurtzite GaN"], "method": "Every value is calculated by DFT, and not measured, in the plane-wave PAW program VASP 6.6.1. The cell has 156 sites, on a lattice from r²SCAN in our DFT code, with one mean-value k-point, a cutoff of 410 eV, a finer grid for the density than usual and the PAW files Be_GW, Ga_d_GW, N and Si_GW. The start is the lowest state of this charge in an earlier search of many sites, shapes and spins, in r²SCAN and HSE06. Its relaxation is in the meta-GGA r²SCAN, as a closed shell. That state's bonds, charges and core levels are used to choose at most three atoms, within 5.5 Å of the defect. On that structure, r²SCAN, the screened hybrid HSE06 and the GGA PBEsol give each one's binding energy as the difference of two total energies (ΔSCF), without and with a whole core hole. Its electron leaves the cell, the valence electrons relax, and the atoms and the other core electrons are held. The hole has no spin, and there is no spin–orbit coupling. Such an energy holds a constant of the PAW file, so only its shift is given, from a reference in the same supercell. Our own code aligns each cell with the perfect one by its far atoms' core levels, and takes out the potential of a charged defect's images, as Kumagai and Oba's point charges (Phys. Rev. B 89, 195205) in the crystal's calculated static permittivity. Bader charges are from critic2, with the smooth valence density summed in the whole density's basins, so they can differ from all-electron ones. The warm-ups start from neutral atoms' density, which in a charged cell draws a harmless warning from VASP's mixer (BRMIX).", "definitions": "A positive shift is to a higher binding energy. It's that between two peaks of one sample, with one Fermi level, in the limit of few defects. A defect that moves the Fermi level also moves all the peaks together, which isn't counted. A charged defect's own potential is counted, with no screening by free carriers or by a nearby defect of the other sign. The initial-state part is from the Kohn–Sham core level in the ground state, and the screening part is the rest, which is negative where the electrons screen the hole better than at the reference. The final state is the one that an SCF with a closed shell reached, and there are no satellites, widths or intensities. Few atoms lie beside a dilute defect, so a shift doesn't show that its peak could be seen. A small v is a vacancy.", "lab_check": "This method missed its lab check, whose mark was a mean miss of 25%. On 36 shifts of a host's atom with one or two known bonds changed, r²SCAN's mean miss was 0.63 eV, or 56% of the measured shifts' mean size (59% in HSE06 and 52% in PBEsol). Of the 34 that were measured at 0.3 eV or more, it gave 33 the right sign and 1 almost no shift, but it gave the smaller shift of Si–H in silicon the wrong sign. All are lines of O, C, Si, Ge or As, so no metal's line was checked, and none was measured at a lone defect in a bulk crystal. They are of the same bond at a surface, at an interface or in a film, where its strain, screening and charge differ. Our shift was too large in 13 of the 14 where our defect was charged (mostly O–H), and too small in 15 of the 22 where it was neutral. On 6 shifts between two forms of a guest, mostly in heavily doped or implanted samples, r²SCAN's mean miss was 2.55 eV (89%), with every sign right. Most of that miss is from two shifts in SiO₂ between forms of opposite charge, which it made about 2.5 times too large.", "known_error": "In our tests in r²SCAN, a cell about twice as large moved 35 shifts at 16 charged defects by a mean 0.02 eV (1.5% of their mean size) and at most 0.08, and 12 shifts at 6 neutral ones by a mean 0.04 eV (6%) and at most 0.15, at a deep defect in silicon. A cutoff of 600 eV with harder PAW files for the light elements moved 20 shifts by a mean 0.01 eV (0.7%). Like atoms' core levels in the perfect cells differ by up to 0.04 eV, and mostly by under 0.01, so a shift of under 0.1 eV means little. Searching 61 defects again, with three times the random moves, found a lower state at 7 of their 183 stable charges (4%).", "notes": ["In our tests on a few gas molecules, the frozen core of this PAW file for Si made Si 2p shifts about 10% larger than all-electron ΔSCF's in PySCF with bonds to F or Cl, and about 20% with bonds to O.", "For Be 1s, r²SCAN's initial-state shifts are rough, and so are its screening parts. The whole shifts aren't affected."], "lines": [{"line": "Si 2p", "atom": "Si1", "which": "the defect's own Si", "neighbours_in_r²SCAN": "4 N at 1.75 to 1.81 Å", "Bader_charge_in_r²SCAN_e": 3.03, "against": "the line of Si_Ga(+1) in the same crystal", "shift_eV": {"r²SCAN": -0.52, "HSE06": -0.54, "PBEsol": -0.51}, "agreement_between_methods": "The three methods agree on the sign. They span 0.03 eV, or 6% of their mean size.", "parts_in_r²SCAN_eV": {"initial_state": -0.53, "screening": 0.01}, "alignment_and_images_included_in_r²SCAN_eV": -0.39, "reference_sites_in_r²SCAN": [{"neighbours": "4 N at 1.78 to 1.79 Å", "Bader_charge_e": 3.04}]}, {"line": "Be 1s", "atom": "Be2", "which": "the defect's own Be", "neighbours_in_r²SCAN": "4 N at 1.77 to 2.02 Å", "Bader_charge_in_r²SCAN_e": 1.71, "against": "the line of Be_Ga(-1) in the same crystal", "shift_eV": {"r²SCAN": 0.61, "HSE06": 0.63, "PBEsol": 0.6}, "agreement_between_methods": "The three methods agree on the sign. They span 0.03 eV, or 5% of their mean size.", "alignment_and_images_included_in_r²SCAN_eV": 0.34, "reference_sites_in_r²SCAN": [{"neighbours": "4 N at 1.82 to 1.83 Å", "Bader_charge_e": 1.71}]}, {"line": "N 1s", "atom": "N3", "which": "the N whose bonds the defect changes most, or one of several such, which is on or near a site of its own, 1.8 Å from the nearest part of the defect", "neighbours_in_r²SCAN": "1 Si at 1.75 Å, 2 Ga at 1.98 Å and 1 Be at 2.02 Å", "Bader_charge_in_r²SCAN_e": -1.96, "against": "the line of N in the perfect crystal", "shift_eV": {"r²SCAN": 0.01, "HSE06": 0.0, "PBEsol": -0.01}, "agreement_between_methods": "The three methods agree that it's within 0.1 eV of zero. They span 0.02 eV.", "parts_in_r²SCAN_eV": {"initial_state": -0.16, "screening": 0.17}, "alignment_and_images_included_in_r²SCAN_eV": -0.05, "reference_sites_in_r²SCAN": [{"neighbours": "4 Ga at 1.95 Å", "Bader_charge_e": -1.61}]}], "structure_in_r²SCAN": {"shape": "One Si lies on a 4-fold site of Ga, with 4 N at 1.75 to 1.81 Å. One Be lies on a 4-fold site of Ga, with 4 N at 1.77 to 2.02 Å. Those two atoms are 3.18 Å apart.", "largest_force_eV_per_Å": 0.03, "triplet_above_the_closed_shell_at_this_structure_and_k_point_eV": 3.14, "nearest_and_most_shifted_atoms": {"columns": "atom, x, y and z (Å from the defect's middle), Bader charge (e), and initial-state shift (eV; Be 1s, Ga 2p, N 1s and Si 2p) from its own site in the perfect crystal, or for one of the defect's own atoms from its reference", "rows": ["Si1 0.769 -0.443 1.317 +3.03 -0.53", "Be2 -0.769 0.443 -1.316 +1.71 +0.51", "N3 -0.652 0.378 0.697 -1.96 -0.16", "N4 0.686 -0.397 -1.872 -1.74 -0.50", "N5 2.248 0.381 0.756 -1.86 +0.37", "N6 0.797 -2.138 0.757 -1.86 +0.37", "N7 -2.265 -0.397 -1.837 -1.74 -0.49", "N8 -0.791 2.163 -1.838 -1.74 -0.49", "N9 0.797 -0.458 3.122 -1.85 +0.40", "Ga10 0.766 -0.445 -3.813 +1.61 -0.16", "Ga11 -2.360 -0.444 -3.789 +1.60 -0.15", "Ga12 -0.802 2.265 -3.789 +1.60 -0.14", "Ga13 2.303 0.447 -1.263 +1.61 +0.06", "Ga14 0.767 -2.219 -1.262 +1.61 +0.06", "Ga15 -2.334 -0.458 1.315 +1.61 +0.04", "Ga16 -0.773 2.253 1.311 +1.61 +0.04", "Ga17 2.391 0.459 3.906 +1.61 +0.22", "Ga18 0.800 -2.298 3.910 +1.61 +0.23"]}, "references": {"Be_Ga(-1)": "One Be lies on a 4-fold site of Ga, with 4 N at 1.82 to 1.83 Å.", "Si_Ga(+1)": "One Si lies on a 4-fold site of Ga, with 4 N at 1.78 to 1.79 Å."}, "primitive_cell_Å": ["3.1839 0.0000 0.0000", "-1.5920 2.7574 0.0000", "0.0000 0.0000 5.1846"], "supercell_matrix": [[3, -1, 1], [-2, -3, 2], [1, -2, -2]], "nearest_image_Å": 12.6}, "run_times": ["r²SCAN relaxation in VASP, with core levels and a triplet's single point, 3 runs (156 atoms): 995 to 1,068 s each on 16 vCPUs (AMD EPYC).", "r²SCAN relaxation of the perfect cell in VASP, with core levels (156 atoms): 701 s on 16 vCPUs (AMD EPYC).", "r²SCAN single point in VASP, and its Bader charges in critic2, 4 runs (156 atoms): 556 to 705 s each on 16 vCPUs (AMD EPYC, Intel Xeon).", "r²SCAN single points without a core hole and with each, in VASP, from a semilocal warm-up, 4 runs (156 atoms): 641 to 2,123 s each on 16 vCPUs (AMD EPYC, Intel Xeon).", "HSE06 single point without a core hole, in VASP, from a semilocal warm-up, 4 runs (156 atoms): 2,185 to 3,337 s each on 16 vCPUs (AMD EPYC, Intel Xeon).", "HSE06 single point with a core hole, in VASP, from a semilocal warm-up, 6 runs (156 atoms): 1,726 to 4,526 s each on 16 vCPUs (AMD EPYC, Intel Xeon).", "PBEsol single points without a core hole and with each, in VASP, from a semilocal warm-up, 4 runs (156 atoms): 357 to 984 s each on 16 vCPUs (AMD EPYC).", "PBEsol single point without a core hole, in VASP, from a semilocal warm-up (156 atoms): 181 s on 16 vCPUs (Intel Xeon)."]}